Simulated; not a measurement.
{"formula": "ScBC", "space_group": "P6_3/mmc", "property": "relaxed structure and formation energy", "method": {"name": "r²SCAN", "program": "dft", "known_error": "On alloys and other crystals with few anions or none in our tests, it missed measured formation enthalpies by 0.05 eV per atom and volumes by 1.5% on average. Its competing phases and elements may have used any of our builds. Put on one zero, their energies agreed within 0.13 meV per atom in nine of ten, but about one magnetic run in fifty ended in another state."}, "notes": ["A learned potential took the relaxation's first steps, and DFT finished it. No distortion of lower symmetry was looked for, except any that an order of spins or orbitals brings, so the crystal may be unstable against one.", "The hull is built from a list of measured and predicted phases of these elements, in the same method. Most of those were relaxed by a learned potential and then loosely by DFT, which in a few left the potential's cell as it was.", "In our tests the cohesive energies of 22 transition metals missed by 0.4 eV per atom on average, and a compound carries its elements' errors in proportion.", "The states at the Fermi level are averaged over about 0.1 eV.", "The formation energy is relative to hcp Sc (ferromagnetic in r²SCAN, unlike the real metal; the moments lower that metal by about 40 meV per Sc atom), α-rhombohedral B and graphite.", "Our list of phases has no other structure of this formula, so none was compared.", "The relaxed crystal is itself among the listed phases, one from the Materials Project."], "values": {"formation_energy_eV_per_atom": -0.659, "energy_above_hull_meV_per_atom": 45, "cohesive_energy_eV_per_atom": 6.6, "band_gap_eV": 0.0, "states_at_fermi_level_per_eV_per_atom": 0.12, "unenhanced_sommerfeld_coefficient_mJ_per_K2_per_mol_of_atoms": 0.27, "density_g_per_cm3": 4.2, "volume_Å3_per_atom": 8.93, "magnetic_order": "none", "dimensions_of_bonding": 3, "is_polar": false, "nearest_neighbours_Å": {"B–C": 1.68, "Sc–B": 2.48}, "neighbours": {"Sc": "6 B at 2.48 Å, 6 C at 2.48 Å and 8 Sc (6 at 2.91 and 2 at 3.65 Å)", "B": "3 C at 1.68 Å and 6 Sc at 2.48 Å", "C": "3 B at 1.68 Å and 6 Sc at 2.48 Å"}, "lowest_mixture_of_other_formulas": [{"formula": "Sc2B3C", "space_group": "Fmmm", "share_of_atoms": 0.5, "formation_energy_eV_per_atom": -0.821, "structure_is_from": "our own calculations"}, {"formula": "Sc2BC2", "space_group": "I4/mmm", "share_of_atoms": 0.417, "formation_energy_eV_per_atom": -0.705, "structure_is_from": "the Materials Project"}, {"formula": "C", "share_of_atoms": 0.083}], "energy_above_that_mixture_meV_per_atom": 45}, "structure": {"cell": {"a": 2.91, "c": 7.309}, "sites": [["Sc", "2a", 0, 0, 0], ["B", "2c", "1/3", "2/3", 0.25], ["C", "2d", "1/3", "2/3", 0.75]], "relaxed_in": "r²SCAN", "before_relaxation": {"source": "a calculated one from the Materials Project", "space_group": "P6_3/mmc", "cell": {"a": 2.916, "c": 7.316}, "sites": [["Sc", "2a", 0, 0, 0], ["B", "2c", "1/3", "2/3", 0.25], ["C", "2d", "1/3", "2/3", 0.75]]}}, "notes_on_the_results": {"notes": ["Through its 6 C, Sc shares faces with 2 Sc, edges with 6 Sc and 6 B, and corners with 12 Sc (Sc–C–Sc 140°) and 6 B. Through its 3 C, B shares edges with 6 Sc, and corners with 6 Sc and 6 B (B–C–B 120°).", "No lower state came from starting with parallel spins.", "Its electrons could fill whole bands, but these overlap the next by at least 1.43 eV."]}, "run_times": {"relaxation_and_ground_state": ["The learned potential PET-MAD, first guess at the structure, which DFT may not use (6 atoms): 11 s on 4 vCPUs (AMD EPYC).", "r²SCAN single point, 5 runs (6 atoms): from 2 s (720 k-points, light settings) to 7 s (720 k-points, spin-polarised, light settings) on 4 vCPUs, summing to 26 s.", "r²SCAN relaxation, 2 runs (6 atoms): 11 s (2,023 k-points, 4 steps) and 15 s (845 k-points, 6 steps) on 4 vCPUs (Intel Xeon).", "r²SCAN single point with band energies (6 atoms, 1,176 k-points, bands at 278 k-points): 24 s on 4 vCPUs (AMD EPYC 7R43).", "Together these used 5.8 vCPU-minutes."]}}